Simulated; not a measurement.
{"molecule": "Hf(NH2)(NMe2)", "what": "How amido(dimethylamido)hafnium ionises, takes up an electron and breaks into ions, in the gas", "formula": "C2H8HfN2", "ligands": {"NH2": "amido", "NMe2": "dimethylamido"}, "about": "Each species is calculated as one molecule in vacuum, in its lowest form found. Molecules are chosen to fill series, and some have never been made.", "series": ["The ions of M(NH2)(NMe2), in the gas", "The ions of Hf(NMe2)X, in the gas", "The ions of Hf(NH2)X, in the gas", "The ions of Hf(NH2)ₙ(NMe2), in the gas", "The ions of Hf(NH2)₂₋ₙ(NMe2)ₙ, in the gas", "The ions of Hf(NH2)(NMe2)ₙ, in the gas", "Ions by the loss of NH2 from M(NH2)(NMe2), in the gas", "Ions by the loss of X from Hf(NMe2)X, in the gas", "Ions by the loss of NH2 from Hf(NH2)X, in the gas", "Ions by the loss of NH2 from Hf(NH2)ₙ(NMe2), in the gas", "Ions by the loss of NH2 from Hf(NH2)(NMe2)ₙ, in the gas", "Ions by the loss of NMe2 from M(NH2)(NMe2), in the gas", "Ions by the loss of NMe2 from Hf(NMe2)X, in the gas", "Ions by the loss of X from Hf(NH2)X, in the gas", "Ions by the loss of NMe2 from Hf(NH2)ₙ(NMe2), in the gas", "Ions by the loss of NMe2 from Hf(NH2)(NMe2)ₙ, in the gas"], "method": {"program": "PySCF 2.15.1, with density fitting. Our own code converges most of its orbitals, by direct minimisation, moves the atoms, and does some of its sums in a faster order.", "structures": "Relaxed in ωB97X-D3(BJ) and def2-TZVP (def2-SVP on C and H past 12 atoms), with core potentials beyond Kr, and with diffuse s and p functions for an anion. Differences of its forces gave the harmonic vibrations. Hirshfeld's charges and spins rest on spherical, spin-restricted Hartree–Fock atoms in their ground configurations, with fractional fillings.", "search": "A neutral's shapes, conformers and spins were searched with the learned potential OrbMol-v2, and then with DFT. Each ion was relaxed in its likely spins, first in def2-SVP, from the neutral's structure, from forms that the potential proposed and, with up to 8 atoms, from stretched and bent ones. NMe2⁺ also started with a hydrogen moved on to the radical's N, O or S. An ion is given in the lowest form that any start reached, even if its bonds changed. Other isomers weren't searched for, and may lie lower.", "energies": "Differences of single points on those structures, with all electrons and scalar relativity (X2C), in x2c-TZVPPall with diffuse s, p and d functions (on H, x2c-TZVPall with a diffuse s). Each electronic state is the lowest found in ωB97X-D3(BJ), and the other methods start from it. Open shells are unrestricted, and so is a singlet where that was found to lower it. The main method is ωB97M-V, whose VV10 term is added after convergence, and B2GP-PLYP is a double hybrid. Each species has the spin that is lowest in ωB97M-V, unless all three other functionals put another lower. PBE0, and r²SCAN more so, tend to spread a hole or an extra electron too widely, which makes such ions too stable. An anion counts only if it holds its electron, in ωB97M-V and at its own structure, since the energy of one that doesn't depends on the basis.", "CCSD(T)": "On BHandHLYP's determinant of the same state, in x2c-QZVPPall with diffuse s to f functions (on H, x2c-TZVPPall with diffuse s and p). The empty orbitals are cut to the natural ones with fillings over about 10⁻⁴, and MP2 adds the rest. The valence is correlated, with the outer core of groups 1 to 12 and the filled d shell of groups 13 and 14. It isn't extrapolated to a complete basis.", "shared_terms": "Every method's value includes the same spin–orbit shift, from two-component X2C with Boettger's screening, in a split-valence basis, with 30% exact and 70% non-collinear Slater exchange, whose spin part is scaled where a transition metal's spin would otherwise change. In tests that scaling itself lowered a state by up to 0.14 eV (2% of an ionisation energy), and which states had it isn't recorded. The shift can also miss much of a degenerate level's lowering, which matters most in small radicals of heavy metals. Adiabatic values and thresholds are for 0 K, with the same unscaled zero-point energies. Vertical ones have none. An affinity is positive where the anion lies below the neutral.", "neutrals_whose_search_was_refined_in_PBE0-D3(BJ)_in_dft": ["Hf(NMe2)", "NH2", "NMe2"]}, "checks_against_measurements": ["On 24 measured vertical ionisation energies of transition metals' compounds (d⁰ and d¹⁰ halides and oxides, metallocenes and two carbonyls), ωB97M-V is off by a mean of 0.22 eV (2.3%), which passes the limit of 5% that was set beforehand, as do its trends. It had no case like this one, so this counts as unchecked.", "On 23 measured adiabatic ionisation energies of transition metals' compounds (small oxides, carbonyls, Cp compounds and three monofluorides), ωB97M-V is off by a mean of 0.22 eV (2.9%), which passes the limit of 5% that was set beforehand, as do its trends. It had no case like this one, so this counts as unchecked.", "On 36 measured adiabatic electron affinities of transition metals' compounds (mostly oxides and carbonyls, with only two halides), ωB97M-V is off by a mean of 0.20 eV (9.8%), which passes the limit of 12% that was set beforehand, as do its trends. It had no case like this one, so this counts as unchecked.", "On 14 measured vertical detachment energies (two thirds of them of metal halides' closed-shell anions), ωB97M-V is off by a mean of 0.13 eV (2.7%), but that is too few to judge. It gave no value for 1 more. Its mean signed error is -2.0%, and its largest is 0.22 eV. Its differences between related molecules are 17% off, and 5 of the 5 that are clearly not zero have the right sign. The other methods' mean errors are PBE0-D3(BJ) 11.1% on 14, r²SCAN-D4 15.0% on 14, B2GP-PLYP-D3(BJ) 5.4% on 14, CCSD(T) 1.2% on 14.", "On 16 measured thresholds of dissociative ionisation (of halomethanes, three hydrides and three carbonyls), ωB97M-V is off by a mean of 0.25 eV (2.1%), which passes the limit of 3% that was set beforehand, as do its trends. It had no case like this one, so this counts as unchecked.", "Vertical affinities and the other thresholds have no check of their own."], "check_of_the_search": "120 of these molecules, of up to 25 atoms, were drawn at random and calculated again from other starts, with twice the search. Of 63 main-group ones, 59 kept their ionisation energies and adiabatic affinity within 0.05 eV (about 0.5% of an ionisation energy), and in 1 a value changed by over 0.2 eV or only one search found the ion. Of 57 with a transition metal, 54 kept their ionisation energies and adiabatic affinity within 0.05 eV (about 0.5% of an ionisation energy), and in none a value changed by over 0.2 eV or only one search found the ion.", "check_in_a_second_code": "Psi4 1.11 repeated ωB97M-V's single points for 56 small molecules drawn at random, from its own first guess and with no search for the electronic state. Of 99 adiabatic ionisation energies and affinities, 88 agree within 0.02 eV (about 0.2% of an ionisation energy, or 1% of an affinity), and 9 differ by over 0.1 eV. In 8 of those Psi4's total energies are the higher, as they would be if it stopped in a higher state. The median difference is 0.3 meV. ", "doubts": ["Some of these results are doubtful; see the notes after them."], "ionisation": {"vertical_ionisation_energy": {"eV": {"ωB97M-V": 6.33, "PBE0-D3(BJ)": 6.08, "r²SCAN-D4": 5.93, "B2GP-PLYP-D3(BJ)": 6.17, "CCSD(T)": 6.38}, "agreement": "They agree on its sign, and span 0.45 eV (7% of ωB97M-V's).", "of_which_eV": {"spin–orbit": 0.0}}, "adiabatic_ionisation_energy": {"eV": {"ωB97M-V": 6.12, "PBE0-D3(BJ)": 5.86, "r²SCAN-D4": 5.66, "B2GP-PLYP-D3(BJ)": 5.98, "CCSD(T)": 6.21}, "agreement": "They agree on its sign, and span 0.55 eV (9% of ωB97M-V's).", "of_which_eV": {"zero-point": 0.03, "spin–orbit": -0.02}}, "the_ion's_relaxation_from_the_neutral's_structure_in_ωB97M-V_eV": -0.23, "the_orbital_that_is_emptied_in_ωB97M-V": {"percent_on": {"Hf 6s": 61, "Hf 5d": 31, "beyond the free atoms' filled and partly filled shells": 5}, "rms_radius_Å": 1.9, "without_that_electron_it_is_a": "doublet"}}, "attachment": {"adiabatic_electron_affinity": {"eV": {"ωB97M-V": 0.01, "PBE0-D3(BJ)": 0.17, "r²SCAN-D4": 0.38, "B2GP-PLYP-D3(BJ)": 0.02, "CCSD(T)": 0.05}, "agreement": "They leave its sign open, as one is within 0.05 eV of zero, and span 0.37 eV.", "of_which_eV": {"zero-point": 0.07, "spin–orbit": 0.07}}, "anion's_vertical_detachment_energy": {"eV": {"ωB97M-V": 0.1, "PBE0-D3(BJ)": 0.29, "r²SCAN-D4": 0.52, "B2GP-PLYP-D3(BJ)": 0.12, "CCSD(T)": 0.12}, "agreement": "They agree on its sign, and span 0.42 eV (420% of ωB97M-V's).", "of_which_eV": {"spin–orbit": 0.09}}, "the_extra_electron's_orbital_in_the_relaxed_anion_in_ωB97M-V": {"percent_on": {"Hf 5d": 92, "beyond the free atoms' filled and partly filled shells": 7}, "rms_radius_Å": 1.8, "without_that_electron_it_is_a": "singlet"}, "notes": ["At the neutral's structure, Hf(NH2)(NMe2)⁻ isn't bound in these calculations, so no vertical affinity is given."]}, "breaking": {"a_threshold_is": "The least energy that an electron has to bring, for two parts at rest in their lowest forms. An ion can appear later than that, since no barrier or rate of breaking is calculated, and attachment happens only at the molecule's resonances, which aren't calculated either. A negative threshold means that the step gives out energy. To break a bond into neutrals or an ion pair, an electron usually has to excite the molecule first, which can take several eV more than the energy given. Only the breaks that are listed were calculated, and another, such as one within a ligand or the loss of H2 or HX, may need less.", "breaks": [{"parts": [{"species": "Hf(NMe2)", "name": "(dimethylamido)hafnium", "spins": {"Hf(NMe2)": "doublet", "Hf(NMe2)⁺": "singlet"}, "in_ωB97M-V_eV": {"adiabatic ionisation energy": 5.9}, "notes": ["The lowest form found of Hf(NMe2)⁻ doesn't hold its electron in ωB97M-V."]}, {"species": "NH2", "name": "amino radical", "spins": {"NH2": "doublet", "NH2⁺": "triplet", "NH2⁻": "singlet"}, "in_ωB97M-V_eV": {"adiabatic ionisation energy": 11.11, "adiabatic electron affinity": 0.67}}], "thresholds": [{"bond dissociation energy at 0 K": "Hf(NH2)(NMe2) → Hf(NMe2) + NH2", "eV": {"ωB97M-V": 4.41, "PBE0-D3(BJ)": 4.33, "r²SCAN-D4": 4.17, "B2GP-PLYP-D3(BJ)": 4.46, "CCSD(T)": 4.47}, "agreement": "They agree on its sign, and span 0.30 eV (7% of ωB97M-V's).", "of_which_eV": {"zero-point": -0.15, "spin–orbit": -0.16}}, {"dissociative ionisation": "e⁻ + Hf(NH2)(NMe2) → Hf(NMe2)⁺ + NH2 + 2 e⁻", "eV": {"ωB97M-V": 10.31, "PBE0-D3(BJ)": 10.23, "r²SCAN-D4": 10.05, "B2GP-PLYP-D3(BJ)": 10.26, "CCSD(T)": 10.4}, "agreement": "They agree on its sign, and span 0.35 eV (3% of ωB97M-V's).", "of_which_eV": {"zero-point": -0.13, "spin–orbit": -0.05}, "dissociation_energy_of_Hf(NH2)(NMe2)⁺_into_these_in_ωB97M-V_eV": 4.19}, {"dissociative ionisation": "e⁻ + Hf(NH2)(NMe2) → Hf(NMe2) + NH2⁺ + 2 e⁻", "eV": {"ωB97M-V": 15.52, "PBE0-D3(BJ)": 15.43, "r²SCAN-D4": 15.26, "B2GP-PLYP-D3(BJ)": 15.54, "CCSD(T)": 15.6}, "agreement": "They agree on its sign, and span 0.34 eV (2% of ωB97M-V's).", "of_which_eV": {"zero-point": -0.21, "spin–orbit": -0.16}, "dissociation_energy_of_Hf(NH2)(NMe2)⁺_into_these_in_ωB97M-V_eV": 9.4}, {"dissociative attachment": "e⁻ + Hf(NH2)(NMe2) → Hf(NMe2) + NH2⁻", "eV": {"ωB97M-V": 3.74, "PBE0-D3(BJ)": 3.79, "r²SCAN-D4": 3.64, "B2GP-PLYP-D3(BJ)": 3.82, "CCSD(T)": 3.75}, "agreement": "They agree on its sign, and span 0.18 eV (5% of ωB97M-V's).", "of_which_eV": {"zero-point": -0.16, "spin–orbit": -0.16}, "dissociation_energy_of_Hf(NH2)(NMe2)⁻_into_these_in_ωB97M-V_eV": 3.75}, {"ion pair": "e⁻ + Hf(NH2)(NMe2) → Hf(NMe2)⁺ + NH2⁻ + e⁻", "eV": {"ωB97M-V": 9.64, "PBE0-D3(BJ)": 9.69, "r²SCAN-D4": 9.52, "B2GP-PLYP-D3(BJ)": 9.62, "CCSD(T)": 9.68}, "agreement": "They agree on its sign, and span 0.17 eV (2% of ωB97M-V's).", "of_which_eV": {"zero-point": -0.14, "spin–orbit": -0.05}}]}, {"parts": [{"species": "Hf(NH2)", "name": "amidohafnium", "spins": {"Hf(NH2)": "doublet", "Hf(NH2)⁺": "singlet"}, "in_ωB97M-V_eV": {"adiabatic ionisation energy": 6.25}, "notes": ["The lowest form found of Hf(NH2)⁻ doesn't hold its electron in ωB97M-V."]}, {"species": "NMe2", "name": "dimethylaminyl radical", "spins": {"NMe2": "doublet", "NMe2⁺": "singlet", "NMe2⁻": "singlet"}, "in_ωB97M-V_eV": {"adiabatic ionisation energy, to NMe2⁺ (rearranged)": 5.76, "adiabatic electron affinity": 0.47}, "notes": ["NMe2⁺ has 1 stretched or broken C–H bond (1.97 Å) and 1 new N–H contact at a bonding distance (1.02 Å).", "In the search's def2-SVP, the lowest form with the neutral's bonds is a triplet 3.2 eV higher, which may not be a minimum."]}], "thresholds": [{"bond dissociation energy at 0 K": "Hf(NH2)(NMe2) → Hf(NH2) + NMe2", "eV": {"ωB97M-V": 3.88, "PBE0-D3(BJ)": 3.84, "r²SCAN-D4": 3.67, "B2GP-PLYP-D3(BJ)": 4.07, "CCSD(T)": 4.04}, "agreement": "They agree on its sign, and span 0.40 eV (10% of ωB97M-V's).", "of_which_eV": {"zero-point": -0.14, "spin–orbit": -0.16}}, {"dissociative ionisation": "e⁻ + Hf(NH2)(NMe2) → Hf(NH2)⁺ + NMe2 + 2 e⁻", "eV": {"ωB97M-V": 10.13, "PBE0-D3(BJ)": 10.1, "r²SCAN-D4": 9.88, "B2GP-PLYP-D3(BJ)": 10.34, "CCSD(T)": 10.36}, "agreement": "They agree on its sign, and span 0.48 eV (5% of ωB97M-V's).", "of_which_eV": {"zero-point": -0.12, "spin–orbit": -0.05}, "dissociation_energy_of_Hf(NH2)(NMe2)⁺_into_these_in_ωB97M-V_eV": 4.01}, {"dissociative ionisation": "e⁻ + Hf(NH2)(NMe2) → Hf(NH2) + NMe2⁺ (rearranged) + 2 e⁻", "eV": {"ωB97M-V": 9.63, "PBE0-D3(BJ)": 9.73, "r²SCAN-D4": 9.66, "B2GP-PLYP-D3(BJ)": 9.8, "CCSD(T)": 9.77}, "agreement": "They agree on its sign, and span 0.17 eV (2% of ωB97M-V's).", "of_which_eV": {"zero-point": 0.01, "spin–orbit": -0.16}, "dissociation_energy_of_Hf(NH2)(NMe2)⁺_into_these_in_ωB97M-V_eV": 3.52}, {"dissociative attachment": "e⁻ + Hf(NH2)(NMe2) → Hf(NH2) + NMe2⁻", "eV": {"ωB97M-V": 3.41, "PBE0-D3(BJ)": 3.45, "r²SCAN-D4": 3.27, "B2GP-PLYP-D3(BJ)": 3.61, "CCSD(T)": 3.53}, "agreement": "They agree on its sign, and span 0.34 eV (10% of ωB97M-V's).", "of_which_eV": {"zero-point": -0.21, "spin–orbit": -0.16}, "dissociation_energy_of_Hf(NH2)(NMe2)⁻_into_these_in_ωB97M-V_eV": 3.42}, {"ion pair": "e⁻ + Hf(NH2)(NMe2) → Hf(NH2)⁺ + NMe2⁻ + e⁻", "eV": {"ωB97M-V": 9.66, "PBE0-D3(BJ)": 9.7, "r²SCAN-D4": 9.48, "B2GP-PLYP-D3(BJ)": 9.88, "CCSD(T)": 9.85}, "agreement": "They agree on its sign, and span 0.40 eV (4% of ωB97M-V's).", "of_which_eV": {"zero-point": -0.2, "spin–orbit": -0.05}}]}], "notes": ["In ωB97M-V the lowest dissociative ionisation here is e⁻ + Hf(NH2)(NMe2) → Hf(NH2) + NMe2⁺ (rearranged) + 2 e⁻, at 9.63 eV. It's the lowest in the other methods too.", "Of the thresholds given, the lowest whose ion keeps its own bonds is e⁻ + Hf(NH2)(NMe2) → Hf(NH2)⁺ + NMe2 + 2 e⁻, at 10.13 eV.", "In ωB97M-V the lowest dissociative attachment here is e⁻ + Hf(NH2)(NMe2) → Hf(NH2) + NMe2⁻, at 3.41 eV. It's the lowest in the other methods too."]}, "structures": [{"species": "Hf(NH2)(NMe2)", "spin": "singlet", "spins_relaxed": ["singlet", "triplet"], "starts_relaxed": {"by the learned potential": 66, "by DFT": 2}, "in_ωB97X-D3(BJ)": {"parts": [{"part": "Hf", "count": 1, "Hirshfeld_charge_e": 0.33}, {"part": "NH2", "count": 1, "distances_Å": {"Hf–N": 2.008}, "Hirshfeld_charge_e": -0.19}, {"part": "NMe2", "count": 1, "distances_Å": {"Hf–N": 2.005}, "Hirshfeld_charge_e": -0.14}], "angles_degrees": {"N–Hf–N": [130]}, "zero_point_energy_eV": 2.884, "atoms_Å": "Hf 0.000 0.000 0.000; N -1.051 1.124 1.291; H -0.891 2.030 1.710; H -1.940 0.763 1.636; C 2.693 1.473 -0.820; N 1.765 0.365 -0.880; C 2.202 -0.709 -1.762; H 2.841 1.934 -1.815; H 2.311 2.252 -0.141; H 3.685 1.154 -0.445; H 2.314 -0.365 -2.807; H 1.460 -1.534 -1.773; H 3.163 -1.148 -1.433"}}, {"species": "Hf(NH2)(NMe2)⁺", "spin": "doublet", "⟨S²⟩_in_ωB97M-V": 0.75, "starts_relaxed": {"by the learned potential": 24, "by DFT": 2}, "in_ωB97X-D3(BJ)": {"parts": [{"part": "Hf", "count": 1, "Hirshfeld_charge_e": 0.95, "Hirshfeld_spin": 0.96}, {"part": "NH2", "count": 1, "distances_Å": {"Hf–N": 1.969}, "Hirshfeld_charge_e": -0.05, "Hirshfeld_spin": 0.02}, {"part": "NMe2", "count": 1, "distances_Å": {"Hf–N": 1.948}, "Hirshfeld_charge_e": 0.1, "Hirshfeld_spin": 0.02}], "angles_degrees": {"N–Hf–N": [113]}, "zero_point_energy_eV": 2.915, "atoms_Å": "Hf 0.000 0.000 0.000; N -0.729 1.380 1.201; H -0.297 2.272 1.427; H -1.608 1.328 1.713; C 2.534 1.713 -0.610; N 1.708 0.515 -0.783; C 2.286 -0.465 -1.718; H 2.665 2.231 -1.574; H 2.059 2.410 0.096; H 3.526 1.441 -0.215; H 2.400 -0.029 -2.723; H 1.629 -1.355 -1.818; H 3.264 -0.821 -1.359"}}, {"species": "Hf(NH2)(NMe2)⁻", "spin": "doublet", "⟨S²⟩_in_ωB97M-V": 0.76, "spins_relaxed": ["doublet", "quartet"], "starts_relaxed": {"by the learned potential": 48, "by DFT": 5}, "in_ωB97X-D3(BJ)": {"parts": [{"part": "Hf", "count": 1, "Hirshfeld_charge_e": -0.25, "Hirshfeld_spin": 0.97}, {"part": "NH2", "count": 1, "distances_Å": {"Hf–N": 2.065}, "Hirshfeld_charge_e": -0.34, "Hirshfeld_spin": 0.0}, {"part": "NMe2", "count": 1, "distances_Å": {"Hf–N": 2.078}, "Hirshfeld_charge_e": -0.41, "Hirshfeld_spin": 0.02}], "angles_degrees": {"N–Hf–N": [134]}, "zero_point_energy_eV": 2.811, "atoms_Å": "Hf 0.000 0.000 0.000; N -0.396 -0.535 -1.955; H -0.559 -1.534 -2.100; H -0.475 -0.062 -2.844; C 0.620 1.737 2.368; N 0.411 1.806 0.942; C 0.525 3.136 0.418; H 1.633 2.083 2.670; H -0.121 2.340 2.939; H 0.520 0.690 2.718; H 1.531 3.581 0.597; H 0.359 3.129 -0.673; H -0.218 3.836 0.863"}}], "notes_on_the_results": {"doubts": ["In the reference determinant of CCSD(T), Hf(NMe2)⁺ is a mixture of spins (⟨S²⟩ is 0.42, against 0.00 for a pure singlet), which makes CCSD(T) less sure.", "In ωB97M-V, Hf(NH2)⁺ is a mixture of spins (⟨S²⟩ is 0.18, against 0.00 for a pure singlet), and no energy is corrected for that.", "Hf(NH2)(NMe2)⁻ holds its electron so weakly that more diffuse functions might bind it markedly more."]}, "run_times": ["search over shapes, conformers and spins, with the learned potential OrbMol-v2, 2 runs (4 to 13 atoms): 16 to 74 s each on 4 vCPUs (AMD EPYC).", "ωB97X-D3(BJ) relaxations of a neutral species, with its vibrations, and its single points in four functionals and with spin–orbit coupling, and its ions at that structure, its Hartree–Fock orbitals and its dipole in small fields, in PySCF (13 atoms): 659 s on 8 vCPUs (AMD EPYC).", "CCSD(T) in a quadruple-zeta basis, in PySCF, 5 runs (13 atoms): 254 to 1,856 s each on 16 vCPUs (AMD EPYC, Intel Xeon).", "search over the ions' shapes, conformers and spins, with the learned potential OrbMol-v2, 5 runs (3 to 13 atoms): 16 to 78 s each on 4 vCPUs (AMD EPYC).", "ωB97X-D3(BJ) relaxations of a cation, with its vibrations, and its single points in four functionals and with spin–orbit coupling, in PySCF (13 atoms): 484 s on 8 vCPUs (AMD EPYC).", "ωB97X-D3(BJ) relaxations of an anion, with its vibrations, and its single points in four functionals and with spin–orbit coupling, in PySCF (13 atoms): 832 s on 8 vCPUs (AMD EPYC).", "ωB97X-D3(BJ) relaxations of a neutral species, with its vibrations, and its single points in four functionals and with spin–orbit coupling, and its ions at that structure, its Hartree–Fock orbitals and its dipole in small fields, in PySCF, 4 runs (3 to 10 atoms): 36 to 1,559 s each on 4 vCPUs (AMD EPYC).", "CCSD(T) in a quadruple-zeta basis, in PySCF, 3 runs (10 atoms): 817 to 1,065 s each on 8 vCPUs (AMD EPYC, Intel Xeon).", "ωB97X-D3(BJ) relaxations of a cation, with its vibrations, and its single points in four functionals and with spin–orbit coupling, in PySCF, 4 runs (3 to 10 atoms): 22 to 953 s each on 4 vCPUs (AMD EPYC, Intel Xeon).", "ωB97X-D3(BJ) relaxations of an anion, in PySCF, 2 runs (4 to 10 atoms): 341 to 1,849 s each on 4 vCPUs (AMD EPYC, Intel Xeon).", "CCSD(T) in a quadruple-zeta basis, in PySCF, 8 runs (3 to 9 atoms): 9 to 250 s each on 4 vCPUs (AMD EPYC, Intel Xeon).", "ωB97X-D3(BJ) relaxations of an anion, with its vibrations, and its single points in four functionals and with spin–orbit coupling, in PySCF, 2 runs (3 to 9 atoms): 26 to 236 s each on 4 vCPUs (AMD EPYC)."]}